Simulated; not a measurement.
{"material": "amorphous Zr₅₄Si₃₅Hf₁₁ oxide", "nominal_atomic_percent": {"Hf": 3.67, "O": 66.67, "Si": 11.67, "Zr": 18.0}, "how_its_cells_were_made": "The learned potential PET-MAD-S 1.6 cooled 6 melts of about 100 atoms (starting temperature 3700 to 4400 K) at 81 to 96 K/ps, with its pressure corrected to DFT's, to 45% of their starting temperature, and then to 300 K in a few ps. VASP, in r²SCAN+rVV10 without spin, then relaxed each glass's atoms and volume at 0 K. Springs kept the hot anions from pairing. So fast a quench leaves more disorder than a real glass has, and the composition may really crystallise or unmix.", "cell": "Number 5 of 6. One cell's values scatter about the glass's.", "atoms_in_the_cell": {"Hf": 3, "O": 66, "Si": 12, "Zr": 18}, "structure": {"method": "A learned potential's quench, last relaxed in r²SCAN+rVV10 by our DFT code.", "cubic_cell_side_angstrom": 10.83, "positions_angstrom": {"Hf": [[10.61, 6.22, 8.59], [1.54, 7.23, 0.43], [7.53, 4.72, 7.56]], "O": [[2.97, 6.21, 4.48], [3.97, 10.08, 9.49], [8.44, 1.74, 6.75], [7.25, 3.37, 1.72], [10.29, 10.22, 4.29], [1.79, 0.68, 4.77], [3.54, 5.73, 7.24], [7.14, 0.79, 4.57], [3.56, 7.03, 0.06], [1.28, 7.98, 5.05], [1.29, 2.76, 0.27], [6.3, 7.37, 1.21], [1.65, 10.68, 8.52], [6.33, 10.62, 6.88], [9.7, 3.91, 1.89], [6.21, 2.76, 6.3], [4.12, 8.0, 2.15], [10.31, 7.13, 10.72], [7.81, 3.08, 8.83], [9.99, 9.88, 10.81], [3.81, 10.58, 6.62], [8.06, 3.21, 4.46], [2.62, 2.81, 2.75], [0.09, 4.18, 9.11], [5.29, 5.49, 0.13], [4.6, 1.56, 4.58], [1.6, 6.48, 9.35], [5.99, 4.86, 8.89], [5.51, 7.51, 8.91], [4.98, 8.18, 6.13], [1.6, 2.21, 8.61], [10.1, 1.33, 9.44], [0.04, 5.15, 4.47], [8.22, 9.1, 1.93], [4.63, 2.83, 0.58], [10.43, 1.94, 4.12], [6.91, 1.45, 10.69], [8.82, 0.65, 1.74], [7.96, 5.08, 0.1], [5.14, 1.86, 8.9], [8.09, 8.46, 10.15], [1.66, 5.66, 1.72], [5.62, 10.21, 1.14], [5.6, 6.58, 4.14], [3.0, 8.34, 8.04], [9.49, 4.5, 6.84], [1.68, 9.17, 10.45], [0.78, 5.98, 6.82], [6.52, 10.3, 9.35], [3.53, 2.73, 6.63], [0.97, 8.32, 2.07], [10.26, 8.26, 8.49], [9.74, 7.7, 3.37], [3.9, 10.37, 3.18], [4.28, 5.43, 2.3], [8.42, 6.14, 8.62], [0.13, 0.83, 6.59], [2.83, 4.29, 9.9], [7.53, 7.85, 5.23], [4.67, 4.17, 4.62], [7.96, 5.76, 2.71], [6.05, 9.22, 3.55], [0.69, 0.32, 1.8], [2.93, 0.7, 0.66], [6.37, 5.82, 6.47], [0.75, 3.28, 6.4]], "Si": [[1.46, 3.45, 9.62], [4.34, 5.57, 3.94], [4.92, 9.37, 2.39], [7.52, 2.09, 5.44], [8.29, 4.66, 1.64], [0.1, 4.69, 5.98], [9.72, 8.49, 9.98], [4.68, 2.86, 5.54], [2.5, 9.46, 9.1], [6.15, 7.14, 5.61], [0.14, 0.69, 4.96], [4.75, 6.72, 1.23]], "Zr": [[0.76, 6.82, 3.57], [7.7, 10.38, 0.43], [10.17, 9.59, 2.42], [8.97, 2.33, 2.84], [3.99, 5.91, 9.1], [10.19, 2.44, 7.77], [2.42, 0.86, 2.71], [5.4, 10.61, 5.02], [4.75, 0.85, 10.65], [2.34, 1.14, 6.85], [6.9, 1.24, 8.35], [6.97, 6.7, 10.08], [2.58, 7.2, 6.3], [7.66, 7.63, 3.2], [5.16, 9.33, 7.97], [0.81, 0.6, 10.5], [6.42, 3.52, 10.6], [2.9, 3.96, 1.26]]}}, "density": {"method": "The volume that VASP's r²SCAN+rVV10 gave after the learned potential's quench.", "known_error": "It was 4% from the measured density (root mean square) in 45 oxide glasses and dense films.", "g_per_cm3": 4.67}, "thermal_conductivity": {"method": "Calculated by the harmonic theory of Allen and Feldman, in r²SCAN+rVV10 without spin, by our plane-wave PAW DFT code. That relaxed the cell's atoms again at its volume, to 0.003 eV/Å, and found its force constants by perturbation theory, at 500 eV and Γ. They were interpolated to 4×4×4 wavevectors, with the long-ranged forces of the Born charges. A mode's diffusivity sums its couplings to the others by the heat flux, and we gave that sum's delta function a Gaussian's standard deviation of 1.3 meV, which is four spacings of the lower half of the modes. The modes have Bose–Einstein statistics, and the structure is frozen at every temperature. Anharmonicity, the long free paths of sound waves, any electrons' heat and a film's interfaces are left out.", "known_error": "It usually reads low, and it failed its check on films. For about 55 bulk oxide glasses at room temperature, it gave a median 0.8 of the measured value, and 0.65 to 1.1 for eight in ten. About a quarter of those were measured as diffusivities, which we multiplied by our own heat capacities. For 19 oxide and nitride films the median was 0.8 too, but that range was 0.5 to 1.6, and it predicted the changes between one laboratory's films no better than assuming none. In–Zn and In–Ga–Zn oxides read 0.45 to 0.75, and no oxide of Hf or Zr could be checked. Other temperatures are nearly unchecked, and the cold values can be much lower still, as Si₃N₄'s was at 100 K.", "at_300_k_w_per_m_k": 0.796, "along_x_y_and_z_at_300_k_w_per_m_k": [0.742, 0.854, 0.791], "by_temperature_w_per_m_k": {"100 K": 0.392, "150 K": 0.546, "200 K": 0.657, "250 K": 0.737, "300 K": 0.796, "400 K": 0.871, "500 K": 0.914, "600 K": 0.941}}, "dielectric_response": {"method": "Perturbation theory in r²SCAN+rVV10 by our DFT code, on a shifted 2×2×2 mesh, with the ions' part from the harmonic modes at Γ. One soft mode can dominate that part in a cell.", "known_error": "These weren't themselves checked against measurements. In 356 oxide cells both constants were a median 2% above those of a method in VASP, whose static constant erred by about 25% against measured oxides. That one was 1.6 to 1.8 times too high for five of nine films with much La or Zr, and only 0.4 to 0.6 of the four highest measured constants, those of Nb₂O₅, SrTa₂O₆, LaLuO₃ and a bismuth borate.", "electronic_dielectric_constant": 3.7, "static_dielectric_constant": 18.6, "mean_born_charges_e": {"Hf": 4.85, "O": -2.18, "Si": 3.41, "Zr": 4.92}}, "run_times": ["r²SCAN+rVV10 relaxation, perturbation theory with a field and Allen–Feldman sums in our DFT code (99 atoms): 498 s on 16 vCPUs (AMD EPYC)."]}